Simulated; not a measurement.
{"formula": "Ba4Au2N", "space_group": "P2_1/m", "property": "orbital make-up of the electronic states", "method": {"name": "r²SCAN, with Löwdin's projections of the states", "program": "our DFT code", "known_error": "In our tests on 61 crystals, our DFT code and VASP agreed within 0.05 eV on a centre and 1 point on a share nine times in ten, but another choice of orbitals often changes a share by 10 to 60% of itself, and typically moves a centre by 0.1 eV, or by 0.3 for an early metal's d and 0.7 for a metal's p."}, "notes": ["Our DFT code projects the states on free atoms' orbitals, made orthogonal by Löwdin's method, and our own script averages over energy, so counts and shares are approximate.", "A shell's centre is the mean energy of the middle 80% of its filled states, over all its element's atoms, and its marks are the means around their 10% and 90% points. Its count includes its share of the bonds, so a formally empty shell has one too.", "What a shell has below the lowest energy that is counted, as in the 2s bands of N, O and F, is left out, so its count can be short.", "Energies are from the Fermi level, and states are counted down to −12 eV, or −17 for Ba 5p. A shell may have gaps between its marks, so its centre is a mean and needn't be a level. Weight in a distant band can pull a mark far out, and the centre too.", "Densities of states are of both spins, and are converged to about 5%, except beside narrow peaks and in dips. Those at the Fermi level are averaged over about 0.1 eV, so beside a steep edge they take in its tail.", "The rest of the states lies in shells that aren't named, such as most elements' outer s, or in no orbital, as between the atoms. Most metals' empty p shells aren't projected on, so their neighbours' counts and shares take in part of that weight.", "The empty d shell of Ba is projected on for the shares, and not for the counts.", "The d shell of Ba is wide enough to take in part of the neighbours' states, so its weight at the Fermi level can be too high.", "These states are calculated without spin–orbit coupling, which would split Au 5d and Ba 5p."], "values": {"filled_shells": {"Ba 5p": {"electrons_per_atom": 6.0, "centre_eV": -13.91, "lower_mark_eV": -14.5, "upper_mark_eV": -13.1}, "Au 5d": {"electrons_per_atom": 9.9, "centre_eV": -4.41, "lower_mark_eV": -4.6, "upper_mark_eV": -4.3}, "N 2p": {"electrons_per_atom": 4.6, "centre_eV": -1.85, "lower_mark_eV": -2.0, "upper_mark_eV": -1.6}}, "states_at_the_fermi_level_per_eV_per_atom": 0.6, "mean_states_per_eV_per_atom_in_ranges_from_the_fermi_level": {"−1.5 to 0 eV": 0.28, "−0.3 to 0 eV": 0.84, "0 to 0.3 eV": 0.46, "0 to 1.5 eV": 0.83}, "shares_at_the_fermi_level_percent": {"Ba 5d": 55, "N 2p": 5, "Au 5d": 1, "the rest": 39}, "states_at_the_fermi_level_per_eV_per_atom_of_its_element": {"Ba 5d": 0.58, "Au 5d": 0.019, "N 2p": 0.2}}, "structure": {"cell": {"a": 7.798, "b": 7.746, "c": 9.127, "beta": 107.22}, "sites": [["Ba", "2e", 0.0643, 0.25, 0.3685], ["Ba", "2e", 0.0722, 0.25, 0.9176], ["Ba", "4f", 0.4718, 0.0114, 0.2479], ["Au", "2e", 0.7192, 0.25, 0.0566], ["Au", "2e", 0.7404, 0.25, 0.558], ["N", "2e", 0.2524, 0.25, 0.1906]], "relaxed_in": "r²SCAN", "starting_structure": "a calculated one from the Alexandria database"}, "ground_state": {"method": "r²SCAN", "program": "our DFT code", "energy_above_hull_meV_per_atom": 63, "magnetic_order": "none"}, "notes_on_the_results": {"notes": ["Within 1.5 eV of the Fermi level the density of states, per eV and atom and averaged over about 0.1 eV, is highest (1.34) at +0.90 eV. It stays above half of that from +0.33 to +1.33 eV. Unaveraged, it is under 0.002, as in a gap or a very light band, from about −1.62 to −0.87 eV."]}, "run_times": {"this_property": ["Our DFT code, r²SCAN single point with density of states, 2 runs (14 atoms, 100 k-points, 648-point k-mesh for the density of states): 68 to 74 s each on 16 vCPUs (AMD EPYC).", "Of these, the runs added for the analysis of the shells (methods run: r²SCAN) used 20 vCPU-minutes.", "Of these, the runs added for the analysis of the Fermi level (methods run: r²SCAN) used 18 vCPU-minutes.", "A calculation may also rest on runs that weren't added for it."]}}